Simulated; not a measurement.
{"formula": "Pr2Ta2O7Cl2", "space_group": "C2/m", "property": "Bader charges", "method": {"name": "r²SCAN, with Bader's analysis of the density", "program": "our DFT code", "known_error": "In our tests on ten compounds of lanthanides with 4f in the core, our DFT code's charge on the lanthanide was 0.03 to 0.08 e higher than VASP's, and no other element's differed by more."}, "notes": ["Sites are numbered by element in the order of the structure's list, and are given only where an element's atoms differ by 0.05 e or more.", "A Bader charge is not an oxidation state: in a salt it's usually smaller, and in an alloy it also counts how the atoms share the space.", "Our own script averages the atoms' charges, and gives any maximum of the density on a bond between two like atoms of a non-metal or metalloid to those atoms.", "The values leave out spin–orbit coupling.", "The remaining notes are on the crystal's structure and ground state.", "Pr is calculated as trivalent, with its 4f electrons held in the core, so their moment and levels are left out. Its PAW file is pslibrary's, regenerated with an added f projector that was set by agreement with VASP.", "Pr's filled 4f level can really lie above the anions' bands, and narrow the gap greatly.", "The gap in r²SCAN is usually too narrow, unless a real 4f level lies inside it.", "The ground state's values with spin–orbit coupling are our DFT code's without it, plus the changes that VASP finds in r²SCAN, since our DFT code can't add it with our PAW files that hold 4f electrons in the core."], "values": {"mean_charges_e": {"Pr": 2.24, "Ta": 3.02, "O": -1.29, "Cl": -0.76}, "charges_of_unlike_sites_e": {"O1": -1.2, "O2": -1.31, "O3": -1.32, "O4": -1.28}, "mean_basin_volumes_Å3": {"Pr": 16.6, "Ta": 9.4, "O": 13.1, "Cl": 25.2}}, "structure": {"cell": {"a": 15.475, "b": 3.936, "c": 6.938, "beta": 113.48}, "sites": [["Pr", "4i", 0.3093, 0, 0.3353], ["Ta", "4i", 0.0342, 0, 0.2967], ["O", "2a", 0, 0, 0], ["O", "4i", 0.0802, 0, 0.6518], ["O", "4i", 0.1729, 0, 0.4278], ["O", "4i", 0.4565, 0, 0.6665], ["Cl", "4i", 0.3224, 0, 0.9326]], "relaxed_in": "r²SCAN", "starting_structure": "a calculated one from the Materials Project"}, "ground_state": {"method": "r²SCAN", "program": "our DFT code", "energy_above_hull_meV_per_atom": 0, "magnetic_order_without_4f_moments": "none"}, "run_times": {"this_property": ["Our DFT code, r²SCAN single point with Bader charges (13 atoms, 200 k-points): 44 s on 4 vCPUs (AMD EPYC)."]}}